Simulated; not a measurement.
{"formula": "RbAlF4", "space_group": "P4/mbm", "property": "Bader charges", "method": {"name": "r²SCAN, with Bader's analysis of the density", "program": "our DFT code", "known_error": "In our tests on over 100 crystals, our DFT code's and VASP's mean charges of an element differed by 0.01 e in the median, and by about 0.3 e at most, in perchlorates, where our DFT code's match a calculation with all the electrons."}, "notes": ["A Bader charge is not an oxidation state: in a salt it's usually smaller, and in an alloy it also counts how the atoms share the space.", "Our own script averages the atoms' charges, and gives any maximum of the density on a bond between two like atoms of a non-metal or metalloid to those atoms.", "The remaining notes are on the crystal's structure and ground state.", "The gap of a halide in r²SCAN is typically 25 to 35% too narrow, by our tests."], "values": {"mean_charges_e": {"Rb": 0.92, "Al": 2.65, "F": -0.89}, "mean_basin_volumes_Å3": {"Rb": 23.9, "Al": 3.0, "F": 13.8}}, "structure": {"cell": {"a": 5.112, "c": 6.287}, "sites": [["Rb", "2c", 0, 0.5, 0.5], ["Al", "2a", 0, 0, 0], ["F", "4e", 0, 0, 0.2804], ["F", "4g", 0.2054, 0.7054, 0]], "relaxed_in": "r²SCAN", "starting_structure": "a measured one from the Crystallography Open Database"}, "ground_state": {"method": "r²SCAN", "program": "our DFT code", "energy_above_hull_meV_per_atom": 0, "magnetic_order": "none"}, "run_times": {"this_property": ["Our DFT code, r²SCAN single point with Bader charges (12 atoms, 216 k-points): 9 s on 4 vCPUs (AMD EPYC)."]}}